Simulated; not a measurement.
{"formula": "Ni5Ge3", "space_group": "C2/c", "property": "surface energy and work function", "of": {"face": "(1 0 1)", "termination": "NiGe, with Ni3Ge at 0.16 Å beneath it as cut"}, "method": {"name": "r²SCAN on a slab", "program": "dft", "known_error": "In our r²SCAN tests, work functions were 0.2 eV too low on average and up to 0.7 (37 faces of 16 crystals), and five elements' mean surface energies within 21% of measurement; compounds' are untested."}, "notes": ["The slab has no spin, so any moment that Ni would take up at the face is left out.", "The surface stress is rough: in our test on one face of a metal, it went from 0.8 to 1.9 N/m with the mesh and the thickness.", "The cut breaks 32.0 Ni–Ge (2.33 to 2.87 Å) and 16.0 Ni–Ni (2.54 to 2.66 Å) bonds per nm², for the two new faces together.", "The slab is bare and stoichiometric. A learned potential (PET-OMat) chose its cut and starting positions, from which r²SCAN relaxed it. A reconstruction may have been missed, and no other thickness was tried."], "structure": {"cell": {"a": 10.726, "b": 6.675, "c": 6.307, "beta": 120.93}, "sites": [["Ni", "4c", 0.25, 0.25, 0], ["Ni", "8f", 0.0729, 0.2437, 0.1455], ["Ni", "8f", 0.174, 0.4136, 0.5859], ["Ge", "4e", 0, 0.6033, 0.25], ["Ge", "8f", 0.1509, 0.0663, 0.5488]], "relaxed_in": "r²SCAN", "starting_structure": "a calculated one from the Materials Project", "slab": {"atoms": 96, "thickness_A": 11.6, "surface_cell": {"a": 6.68, "b": 14.98, "gamma": 90.0}}}, "values": {"surface_energy_J_per_m2": 1.46, "work_function_eV": 4.91, "tensile_surface_stress_averaged_over_directions_N_per_m": 2.7, "outer_atoms_move_out_from_slab_middle_A": {"Ni": -0.25, "Ge": 0.03}}, "ground_state": {"method": "r²SCAN", "program": "dft", "energy_above_hull_meV_per_atom": 0, "magnetic_order": "none"}, "notes_on_the_results": {"notes": ["The remaining notes are on the crystal's structure and ground state.", "The crystal's relaxation began in space group C2 with 16 atoms in the primitive cell, and ended within 0.03 Å of the higher symmetry of space group C2/c."]}, "run_times": {"this_property": ["The learned potential PET-OMat, first guess at the structure, which DFT may not use (16 atoms): 9 s on 4 vCPUs (AMD EPYC).", "The learned potential PET-OMat, screening and relaxations of candidate slabs, 3 runs (at most 112 atoms): from 56 s (1 face) to 4.2 min (17 faces) on 16 vCPUs, summing to 6.8 min.", "r²SCAN relaxation in a fixed cell, 4 runs (cell with vacuum): from 76 s (32 atoms, 36 k-points, 5 steps) to 7.5 min (96 atoms, 18 k-points, 7 steps) on 16 vCPUs, summing to 16 min.", "r²SCAN single point, 6 runs: from 65 s (16 atoms, 972 k-points) to 7.0 min (96 atoms, 36 k-points, cell with vacuum) on 16 vCPUs, summing to 23 min.", "r²SCAN single point (16 atoms, 1,224 k-points): 5.0 min on 4 vCPUs (AMD EPYC 9R45).", "r²SCAN single point (64 atoms, 54 k-points, cell with vacuum): 9 s on one H100 GPU.", "Together these used 12 vCPU-hours and 9 s of an H100.", "These runs were for 4 cuts of its faces together."]}}